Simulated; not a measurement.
{"formula": "Ca2Ir12P7", "space_group": "P-3", "property": "optical response and colour of a metal", "method": {"name": "r²SCAN", "program": "dft", "known_error": "In our tests on 21 metals, its reflectance near 633 nm missed the measured one by 4 percentage points in the median, but by 19 to 28 in copper, TiN and AuAl₂, and in an earlier test by 38 in VN."}, "notes": ["The spectrum is that of independent particles, without local fields or spin–orbit coupling. The free electrons' damping isn't calculated, but taken as 0.1 eV. The transitions between bands are smeared by 0.1 eV, and their lifetimes, which would smooth peaks and dips, are left out.", "A reflectance is a flat surface's at normal incidence, and the colour is that of its mirror reflection in daylight. They and ε are means over polarisations. The film is free-standing and has that mean ε, and the sunlight is AM1.5G. The sphere is far smaller than the wavelength, and a value for a range is a mean over photon energy.", "The lowest plasmon is taken as the first energy at which ε₁ rises through zero with an ε₂ under 2, or under 5 if that zero is sharp. The strongest peak of energy loss can lie far higher. Over 8 eV ε₁ often grazes zero, so the plasmon can be many eV wide, and another zero could have counted. Its energy hasn't been tested against measurement."], "caution": "The crystal's structure or ground state is in some doubt; see the notes after the results.", "structure": {"cell": {"a": 9.517, "c": 3.93}, "sites": [["Ca", "2d", "1/3", "2/3", 0.2476], ["Ir", "6g", 0.066, 0.4494, 0.7515], ["Ir", "6g", 0.1033, 0.2604, 0.257], ["P", "1a", 0, 0, 0], ["P", "6g", 0.125, 0.7143, 0.743]], "relaxed_in": "r²SCAN", "starting_structure": "a calculated one from the Materials Project"}, "values": {"unscreened_plasma_energy_of_free_electrons_eV": 2.28, "least_unscreened_plasma_energy_over_polarisations_eV": 2.09, "polarisation_of_plasmon_and_onset": "along c", "lowest_plasmon_eV": 21.79, "interband_onset_eV": null, "reflectance_percent": {"450 nm": 48, "550 nm": 47, "633 nm": 47, "650 nm": 47}, "permittivity_at_633_nm": {"ε1": 10, "ε2": 18}, "interband_ε2": {"0.5 eV": 38, "0.75 eV": 22, "1 eV": 22, "1.25 eV": 25, "1.5 eV": 19, "2 eV": 18, "3 eV": 19, "5 eV": 9.9}, "colour_CIELAB": {"L*": 74, "a*": 0, "b*": -1, "C*": 1}, "sunlight_absorbed_by_an_opaque_piece_percent": 50, "daylight_through_a_10_nm_film_percent": 23, "width_of_hyperbolic_range_eV": 0.0, "absorption_of_a_small_sphere_in_water_um2_per_um3": {"400 to 700 nm": 10, "700 to 1350 nm": 4.5}, "mean_interband_ε2_from_800_to_2500_nm": 24}, "ground_state": {"method": "r²SCAN", "program": "dft", "energy_above_hull_meV_per_atom": 25, "magnetic_order": "none"}, "notes_on_the_results": {"notes": ["The free electrons' plasma energy is 2.28 eV (2.1 across c and 2.6 along c). The plasmon is given for light polarised along c, where the crystal conducts best. That polarisation's ε₁ first rises through zero at 0.73 eV, but with an ε₂ of 30 that is too damped to count as a plasmon. The lowest zero that is sharp, or has little loss, is the plasmon at 21.79 eV.", "For light polarised along c, the ε₂ of the transitions between bands is already over 1 at 0.3 eV, the lowest energy that is looked at, so no onset is given. A clear window, in which it stays under 1 just above the plasmon, is looked for only where the plasmon lies under 5 eV.", "At 633 nm, depending on the polarisation, it reflects 48% across c and 45% along c, a contrast of 3 points.", "The absorption of a small sphere of it in water has no strong, clear peak between 0.5 and 5 eV, but rises to 45 μm² per μm³ by 5 eV. The sphere's plasmon needs ε₁ near −3.5 and a small ε₂.", "From 0.66 eV to 0.73 eV, ε₁ is negative for one polarisation and positive for another, and that is the widest of several such stretches. But to count as hyperbolic it has to be larger in size than ε₂ in both, and no such range is 0.05 eV wide. Within that stretch it comes nearest at 0.70 eV, where ε is 2.0 + 23i across c and −2.3 + 31i along c.", "The remaining notes are on the crystal's structure and ground state.", "Learned potentials relaxed some other structures of this formula and put them higher, and DFT didn't calculate them, so one may still be lower."]}, "run_times": {"this_property": ["r²SCAN single point with independent-particle optics (21 atoms, 275 k-points, 295 bands, k·p interpolation between the k-points): 96 s on 16 vCPUs (AMD EPYC)."]}}